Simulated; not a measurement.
{"formula": "Li2MgRh2O6", "space_group": "C2/m", "property": "relaxed structure and formation energy", "method": {"name": "r²SCAN", "program": "dft", "known_error": "On oxides and halides in our tests, it missed measured formation enthalpies by 0.07 eV per atom and volumes by 1% on average. Its competing phases and elements may have used any of our builds. Put on one zero, their energies agreed within 0.13 meV per atom in nine of ten, but about one magnetic run in fifty ended in another state."}, "notes": ["A learned potential took the relaxation's first steps, and DFT finished it. No distortion of lower symmetry was looked for, except any that an order of spins or orbitals brings, so the crystal may be unstable against one.", "The hull is built from a list of measured and predicted phases of these elements, in the same method. Most of those were relaxed by a learned potential and then loosely by DFT, which in a few left the potential's cell as it was.", "In our tests the cohesive energies of 22 transition metals missed by 0.4 eV per atom on average, and a compound carries its elements' errors in proportion.", "A label such as O1 counts that element's sites, in the structure's order.", "The formation energy is relative to bcc Li, hcp Mg, fcc Rh and O₂ molecules.", "Our list of phases has no other structure of this formula, so none was compared.", "Without a U, r²SCAN can turn an insulating oxide or halide with moments into a metal.", "The calculation leaves out spin–orbit coupling, which is strong on Rh, and can change or remove the moments, and with them the order and any gap.", "r²SCAN can give a metal moments that are too large, or that the real one lacks, and can choose the wrong order."], "caution": "Some of these results are doubtful; see the notes after them.", "structure": {"cell": {"a": 5.181, "b": 8.783, "c": 5.154, "beta": 109.93}, "sites": [["Li", "4g", 0, 0.1715, 0], ["Mg", "2c", 0, 0, 0.5], ["Rh", "4h", 0, 0.3419, 0.5], ["O", "4i", 0.2463, 0, 0.2655], ["O", "8j", 0.2399, 0.1771, 0.7176]], "relaxed_in": "r²SCAN", "before_relaxation": {"source": "a calculated one from the Alexandria database", "space_group": "C2/m", "cell": {"a": 5.254, "b": 8.921, "c": 5.25, "beta": 109.91}, "sites": [["Li", "4g", 0, 0.1717, 0], ["Mg", "2c", 0, 0, 0.5], ["Rh", "4h", 0, 0.3419, 0.5], ["O", "4i", 0.2452, 0, 0.266], ["O", "8j", 0.2401, 0.1773, 0.7167]]}}, "values": {"formation_energy_eV_per_atom": -1.605, "energy_above_hull_meV_per_atom": 62, "cohesive_energy_eV_per_atom": 4.59, "band_gap_eV": 0.0, "states_at_fermi_level_per_eV_per_atom": 0.14, "unenhanced_sommerfeld_coefficient_mJ_per_K2_per_mol_of_atoms": 0.32, "density_g_per_cm3": 5.12, "volume_Å3_per_atom": 10.02, "magnetic_order": "antiferromagnetic", "kind_of_order_is_decided_in_this_method": false, "net_moment_μB_per_formula_unit": 0.0, "dimensions_of_bonding": 3, "is_polar": false, "nearest_neighbours_Å": {"Rh–O": 1.99, "Mg–O": 2.04, "Li–O": 2.09}, "neighbours": {"Li": "6 O (2 at 2.09, 2 at 2.14 and 2 at 2.21 Å) [LiO₆ octahedron, angles 84 to 101°]", "Mg": "6 O (2 at 2.04 and 4 at 2.07 Å) [MgO₆ octahedron, angles 82 to 98°]", "Rh": "6 O (2 at 1.99, 2 at 2.01 and 2 at 2.03 Å) [RhO₆ octahedron, angles 81 to 98°]", "O1": "2 Rh at 2.01 Å, 1 Mg at 2.04 Å and 2 Li at 2.14 Å", "O2": "2 Rh at 1.99 and 2.03 Å, 1 Mg at 2.07 Å and 2 Li at 2.09 and 2.21 Å"}, "shortest_distances_of_other_pairs_Å": {"Rh–Rh": 2.78, "Li–Li": 2.93, "Mg–Rh": 2.94, "Li–Rh": 2.97, "Li–Mg": 2.99}, "lowest_mixture_of_other_formulas": [{"formula": "Li2RhO3", "space_group": "C2/m", "share_of_atoms": 0.545, "formation_energy_eV_per_atom": -1.586, "structure_is_from": "the Materials Project"}, {"formula": "RhO2", "space_group": "P4_2/mnm", "share_of_atoms": 0.273, "formation_energy_eV_per_atom": -0.956, "structure_is_from": "the Materials Project"}, {"formula": "MgO", "space_group": "Fm-3m", "share_of_atoms": 0.182, "formation_energy_eV_per_atom": -2.973, "structure_is_from": "the Materials Project"}], "energy_above_that_mixture_meV_per_atom": 62}, "notes_on_the_results": {"notes": ["The states at the Fermi level are averaged over about 0.1 eV. Its bands overlap so little that this average may be what gives it most of them, so they and the Sommerfeld coefficient are only rough.", "Through its 6 O, Li shares edges with 3 Li, 2 Mg and 4 Rh, and corners with 2 Mg and 4 Rh. Through its 6 O, Mg shares edges with 4 Li and 6 Rh, and corners with 4 Li. Through its 6 O, Rh shares edges with 4 Li, 3 Mg and 3 Rh, and corners with 4 Li.", "The magnetic order is undecided, since the lowest states are too close to rank with confidence.", "Any gap is under 0.05 eV, as the valence and conduction bands touch or nearly do. They are at most 0.01 eV apart."]}, "run_times": {"relaxation_and_ground_state": ["The learned potential PET-MAD, first guess at the structure, which DFT may not use (11 atoms): 12 s on 4 vCPUs (AMD EPYC).", "r²SCAN single point, 2 runs (11 atoms): 8 s (84 k-points, spin-polarised) and 8 s (256 k-points, light settings) on 4 vCPUs (Intel Xeon).", "r²SCAN single point, 20 runs (spin-polarised): from 7 s (11 atoms, 256 k-points, light settings) to 33 s (44 atoms, 72 k-points, light settings) on 16 vCPUs (Intel Xeon), summing to 5.3 min.", "r²SCAN relaxation (11 atoms, 392 k-points, spin-polarised, 6 steps): 27 s on 16 vCPUs (Intel Xeon).", "r²SCAN single point with band energies, 3 runs (22 atoms, 384 k-points, spin-polarised): from 15 s (bands at 38 k-points) to 1.9 min (bands at 307 k-points) on 16 vCPUs, summing to 2.4 min.", "Together these used 2.2 vCPU-hours."]}}